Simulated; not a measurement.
{"formula": "Sr2SnSeS3", "space_group": "Ama2", "property": "second-order optical susceptibility", "method": {"name": "r²SCAN perturbation theory to third order, for the electrons at low frequency with the ions held, on the structure from r²SCAN+rVV10", "program": "The DFT code, with our own scripts for the figures over directions", "known_error": "In our tests on 17 crystals with gaps over 1.5 eV in r²SCAN, a main entry was typically 15% from the one measured with infrared light and at worst 3 times it, in NaNO₂, and small entries were far rougher."}, "notes": ["The response has local fields but no excitons, and keeps r²SCAN's own gap, which is about 2.7 eV on its k-mesh, though a mesh can miss the band edges.", "d is half of χ⁽²⁾, in Voigt's notation with x, y and z along a, b and c. Symmetry, and Kleinman's at low frequency, gives the entries that aren't listed, and all change sign in the inverted crystal.", "A powder's d is Kurtz and Perry's root mean square over orientations, which ignores phase matching. The largest d is a size, without its sign.", "Where a cation has a lone pair, as Pb, Bi and Sn can, r²SCAN can greatly overstate the polar distortion, as it did in PbTiO₃ and Sn₂P₂S₆.", "The values leave out spin–orbit coupling.", "The remaining notes are on the crystal's structure and ground state.", "The gap in r²SCAN+rVV10 is typically 20 to 30% too narrow, by our tests."], "structure": {"cell": {"a": 9.982, "b": 10.459, "c": 7.426}, "sites": [["Sr", "4a", 0, 0, 0], ["Sr", "4b", 0.25, 0.1976, 0.4287], ["Sn", "4b", 0.25, 0.2711, 0.9441], ["Se", "4b", 0.25, 0.0567, 0.7784], ["S", "4b", 0.25, 0.4383, 0.7232], ["S", "8c", 0.0549, 0.2684, 0.1337]], "relaxed_in": "r²SCAN+rVV10", "starting_structure": "a calculated one, made by putting other elements into a structure from the Materials Project or the Crystallography Open Database and relaxing it with the learned potential PET-OMat"}, "values": {"powder_d_pm_per_V": 11.6, "largest_d_with_pump_and_harmonic_polarised_alike_pm_per_V": 19.0, "light_polarised_for_that_d": "at θ = 52° from z and φ = 90° from x", "d_pm_per_V": {"d32": -15.3, "d31": 10.5, "d33": -6.1}, "refractive_indices_for_light_polarised": {"along a": 2.209, "along b": 2.237, "along c": 2.26}, "miller_ratio_pm_per_V": 0.182}, "ground_state": {"method": "r²SCAN+rVV10", "program": "dft", "energy_above_hull_meV_per_atom": 42, "magnetic_order": "none"}, "notes_on_the_results": {"notes": ["Miller's ratio is the powder's d over the cube of the mean linear susceptibility. The run bounds its own numerical error at 0.03 pm/V in an entry of d."]}, "run_times": {"this_property": ["r²SCAN DFPT Raman tensors and χ⁽²⁾ with their ground state (14 atoms, 48 k-points, further k-points of its own for the field's response): 1.8 min on 16 vCPUs (Intel Xeon)."]}}